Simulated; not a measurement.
{"series": "Ions by the loss of H from MH2(NMe2)2, in the gas", "what_changes": "the central atom, M", "about": "These values are gathered from the members' own records, and the series may have further members that aren't given here. A pair of members is compared in the methods that have both. The methods disagree on it if two put it in opposite orders, each by more than any stated margin, and it's otherwise too close to tell if one is within that margin. Signs are counted likewise. A percentage is null where the mean size is within the margin. Agreement between methods doesn't show that they're right.", "quantities": [{"quantity": "the threshold at 0 K of dissociative attachment, with the electron on what is lost, in eV", "methods_and_checks": ["A threshold is the least energy that an electron has to bring for the parts at rest, with no barrier or resonance calculated, and a negative one means that the step gives out energy. Single points in PySCF, in a triple-zeta basis with diffuse functions (quadruple zeta for CCSD(T)), on ωB97X-D3(BJ) structures, with a shared spin–orbit shift and, unless the value is vertical, zero-point energy. A member may never have been made. Each ion has the lowest form that any start reached. Other isomers weren't searched for, and may lie lower. Thresholds of attachment aren't checked against measurements."], "members": [{"member": "e⁻ + SiH2(NMe2)2 → SiH(NMe2)2 + H⁻", "ωB97M-V": 3.19, "PBE0-D3(BJ)": 3.12, "r²SCAN-D4": 3.01, "B2GP-PLYP-D3(BJ)": 3.33, "CCSD(T)": 3.2}, {"member": "e⁻ + GeH2(NMe2)2 → GeH(NMe2)2 + H⁻", "ωB97M-V": 2.64, "PBE0-D3(BJ)": 2.67, "r²SCAN-D4": 2.52, "B2GP-PLYP-D3(BJ)": 2.84, "CCSD(T)": 2.75}, {"member": "e⁻ + SnH2(NMe2)2 → SnH(NMe2)2 + H⁻", "ωB97M-V": 2.22, "PBE0-D3(BJ)": 2.21, "r²SCAN-D4": 2.01, "B2GP-PLYP-D3(BJ)": 2.35, "CCSD(T)": 2.27}], "agreement": {"margin": 0.05, "all methods": {"on_each_member's_sign": {"agree": 3, "disagree": 0}, "on_each_pair's_order": {"agree": 3, "disagree": 0}}, "PBE0-D3(BJ) against ωB97M-V": {"on_each_member's_sign": {"agree": 3, "disagree": 0}, "on_each_pair's_order": {"agree": 3, "disagree": 0}, "mean_difference": -0.0167, "mean_absolute_difference_as_percent_of_the_mean_size": 1.4, "mean_absolute_difference_in_changes_between_members_as_percent_of_their_mean_size": 10.3}, "r²SCAN-D4 against ωB97M-V": {"on_each_member's_sign": {"agree": 3, "disagree": 0}, "on_each_pair's_order": {"agree": 3, "disagree": 0}, "mean_difference": -0.17, "mean_absolute_difference_as_percent_of_the_mean_size": 6.3, "mean_absolute_difference_in_changes_between_members_as_percent_of_their_mean_size": 9.3}, "B2GP-PLYP-D3(BJ) against ωB97M-V": {"on_each_member's_sign": {"agree": 3, "disagree": 0}, "on_each_pair's_order": {"agree": 3, "disagree": 0}, "mean_difference": 0.157, "mean_absolute_difference_as_percent_of_the_mean_size": 5.8, "mean_absolute_difference_in_changes_between_members_as_percent_of_their_mean_size": 7.2}, "CCSD(T) against ωB97M-V": {"on_each_member's_sign": {"agree": 3, "disagree": 0}, "on_each_pair's_order": {"agree": 3, "disagree": 0}, "mean_difference": 0.0567, "mean_absolute_difference_as_percent_of_the_mean_size": 2.1, "mean_absolute_difference_in_changes_between_members_as_percent_of_their_mean_size": 10.3}}}, {"quantity": "the threshold at 0 K of dissociative ionisation, in eV", "methods_and_checks": ["A threshold is the least energy that an electron has to bring for the parts at rest, with no barrier or resonance calculated, and a negative one means that the step gives out energy. Single points in PySCF, in a triple-zeta basis with diffuse functions (quadruple zeta for CCSD(T)), on ωB97X-D3(BJ) structures, with a shared spin–orbit shift and, unless the value is vertical, zero-point energy. A member may never have been made. Each ion has the lowest form that any start reached. Other isomers weren't searched for, and may lie lower. The check that follows covers only the members that are marked as within it. On 16 measured thresholds of dissociative ionisation (of halomethanes, three hydrides and three carbonyls), ωB97M-V is off by a mean of 0.25 eV (2.1%), which passes the limit of 3% that was set beforehand, as do its trends."], "members": [{"member": "e⁻ + SiH2(NMe2)2 → SiH(NMe2)2⁺ + H + 2 e⁻", "ωB97M-V": 9.28, "PBE0-D3(BJ)": 9.22, "r²SCAN-D4": 9.23, "B2GP-PLYP-D3(BJ)": 9.17, "CCSD(T)": 9.3}, {"member": "e⁻ + GeH2(NMe2)2 → GeH(NMe2)2⁺ + H + 2 e⁻", "ωB97M-V": 9.25, "PBE0-D3(BJ)": 9.13, "r²SCAN-D4": 9.16, "B2GP-PLYP-D3(BJ)": 9.09, "CCSD(T)": 9.22}, {"member": "e⁻ + SnH2(NMe2)2 → SnH(NMe2)2⁺ + H + 2 e⁻", "ωB97M-V": 9.3, "PBE0-D3(BJ)": 9.14, "r²SCAN-D4": 9.17, "B2GP-PLYP-D3(BJ)": 9.1, "CCSD(T)": 9.24}], "agreement": {"margin": 0.05, "all methods": {"on_each_member's_sign": {"agree": 3, "disagree": 0}, "on_each_pair's_order": {"agree": 0, "disagree": 0, "too_close_to_tell": 3}}, "PBE0-D3(BJ) against ωB97M-V": {"on_each_member's_sign": {"agree": 3, "disagree": 0}, "on_each_pair's_order": {"agree": 0, "disagree": 0, "too_close_to_tell": 3}, "mean_difference": -0.113, "mean_absolute_difference_as_percent_of_the_mean_size": 1.2, "mean_absolute_difference_in_changes_between_members_as_percent_of_their_mean_size": null}, "r²SCAN-D4 against ωB97M-V": {"on_each_member's_sign": {"agree": 3, "disagree": 0}, "on_each_pair's_order": {"agree": 0, "disagree": 0, "too_close_to_tell": 3}, "mean_difference": -0.09, "mean_absolute_difference_as_percent_of_the_mean_size": 1.0, "mean_absolute_difference_in_changes_between_members_as_percent_of_their_mean_size": null}, "B2GP-PLYP-D3(BJ) against ωB97M-V": {"on_each_member's_sign": {"agree": 3, "disagree": 0}, "on_each_pair's_order": {"agree": 0, "disagree": 0, "too_close_to_tell": 3}, "mean_difference": -0.157, "mean_absolute_difference_as_percent_of_the_mean_size": 1.7, "mean_absolute_difference_in_changes_between_members_as_percent_of_their_mean_size": null}, "CCSD(T) against ωB97M-V": {"on_each_member's_sign": {"agree": 3, "disagree": 0}, "on_each_pair's_order": {"agree": 0, "disagree": 0, "too_close_to_tell": 3}, "mean_difference": -0.0233, "mean_absolute_difference_as_percent_of_the_mean_size": 0.4, "mean_absolute_difference_in_changes_between_members_as_percent_of_their_mean_size": null}}}, {"quantity": "the threshold at 0 K of dissociative attachment, with the electron on what remains, in eV", "methods_and_checks": ["A threshold is the least energy that an electron has to bring for the parts at rest, with no barrier or resonance calculated, and a negative one means that the step gives out energy. Single points in PySCF, in a triple-zeta basis with diffuse functions (quadruple zeta for CCSD(T)), on ωB97X-D3(BJ) structures, with a shared spin–orbit shift and, unless the value is vertical, zero-point energy. A member may never have been made. Each ion has the lowest form that any start reached. Other isomers weren't searched for, and may lie lower. Thresholds of attachment aren't checked against measurements."], "members": [{"member": "e⁻ + SiH2(NMe2)2 → SiH(NMe2)2⁻ + H", "ωB97M-V": 2.83, "PBE0-D3(BJ)": 2.78, "r²SCAN-D4": 2.82, "B2GP-PLYP-D3(BJ)": 2.91, "CCSD(T)": 2.86}, {"member": "e⁻ + GeH2(NMe2)2 → GeH(NMe2)2⁻ + H", "ωB97M-V": 1.71, "PBE0-D3(BJ)": 1.71, "r²SCAN-D4": 1.68, "B2GP-PLYP-D3(BJ)": 1.77, "CCSD(T)": 1.79}, {"member": "e⁻ + SnH2(NMe2)2 → SnH(NMe2)2⁻ + H", "ωB97M-V": 0.92, "PBE0-D3(BJ)": 0.87, "r²SCAN-D4": 0.8, "B2GP-PLYP-D3(BJ)": 0.86, "CCSD(T)": 0.91}], "agreement": {"margin": 0.05, "all methods": {"on_each_member's_sign": {"agree": 3, "disagree": 0}, "on_each_pair's_order": {"agree": 3, "disagree": 0}}, "PBE0-D3(BJ) against ωB97M-V": {"on_each_member's_sign": {"agree": 3, "disagree": 0}, "on_each_pair's_order": {"agree": 3, "disagree": 0}, "mean_difference": -0.0333, "mean_absolute_difference_as_percent_of_the_mean_size": 1.8, "mean_absolute_difference_in_changes_between_members_as_percent_of_their_mean_size": 2.6}, "r²SCAN-D4 against ωB97M-V": {"on_each_member's_sign": {"agree": 3, "disagree": 0}, "on_each_pair's_order": {"agree": 3, "disagree": 0}, "mean_difference": -0.0533, "mean_absolute_difference_as_percent_of_the_mean_size": 2.9, "mean_absolute_difference_in_changes_between_members_as_percent_of_their_mean_size": 5.8}, "B2GP-PLYP-D3(BJ) against ωB97M-V": {"on_each_member's_sign": {"agree": 3, "disagree": 0}, "on_each_pair's_order": {"agree": 3, "disagree": 0}, "mean_difference": 0.0267, "mean_absolute_difference_as_percent_of_the_mean_size": 3.7, "mean_absolute_difference_in_changes_between_members_as_percent_of_their_mean_size": 7.3}, "CCSD(T) against ωB97M-V": {"on_each_member's_sign": {"agree": 3, "disagree": 0}, "on_each_pair's_order": {"agree": 3, "disagree": 0}, "mean_difference": 0.0333, "mean_absolute_difference_as_percent_of_the_mean_size": 2.2, "mean_absolute_difference_in_changes_between_members_as_percent_of_their_mean_size": 4.7}}}]}